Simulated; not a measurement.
{"formula": "Ba7Ca", "space_group": "Fm-3m", "property": "magnetic moments under pressure", "method": {"name": "r²SCAN, from cells of slightly less and more volume with the shape and atoms relaxed, at 0 K", "program": "dft", "known_error": "In our tests of r²SCAN on three strongly magnetic metals, the net moment's fall with pressure was within 12% of the measured one in two of them, but three times too small in YFe₂, and in 29 crystals whose d ln m/d ln V was 1 or more, another meta-GGA found no magnetic order in half, and typically differed by a factor of two in the rest."}, "caution": "Some of these results are doubtful; see the notes after them.", "structure": {"cell": {"a": 12.682}, "sites": [["Ba", "4a", 0, 0, 0], ["Ba", "24d", 0, 0.25, 0.25], ["Ca", "4b", 0.5, 0.5, 0.5]], "relaxed_in": "r²SCAN", "starting_structure": "a calculated one from the Alexandria database"}, "values": {"log_moment_slope_with_log_volume": 0.97, "hydrostatic_bulk_modulus_GPa": 8.3}, "ground_state": {"method": "r²SCAN", "program": "dft", "energy_above_hull_meV_per_atom": 31, "magnetic_order": "antiferromagnetic"}, "notes_on_the_results": {"notes": ["With 2% less and more volume (steps of 0.02 in ln V), and the shape and atoms relaxed, in the same magnetic order, the pressure changes by +0.17 and −0.16 GPa, which is a bulk modulus of 8.3 GPa.", "The integral of the spin density's size, which is 0.44 μB per atom, changes by −1.83% when squeezed and by +2.03% when stretched, so d ln m/d ln V is 0.97.", "Its elastic constants didn't settle whether the structure is mechanically stable, and these results are for it with its symmetry kept.", "The remaining notes are on the crystal's structure and ground state.", "DFT often gives a metal weak moments that the real one lacks, so this one's may not be real.", "In its magnetic order, a distortion strains the crystal by up to 1.6%, which is averaged out in the structure that is given."]}, "run_times": {"this_property": ["r²SCAN relaxation in a fixed cell, 5 runs (16 atoms, 96 k-points, spin-polarised, 1 step): 48 to 76 s each on 16 vCPUs (Intel Xeon), summing to 5.3 min."]}}